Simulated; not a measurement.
{"material": "monolayer PbI₂ on Ni(110)", "family": "contacts to monolayer semiconductors", "design": {"channel": "PbI2", "contact": "Ni", "face": "(110)"}, "method": "r²SCAN+rVV10 with PAW at 420 eV and 0.1 eV of Gaussian smearing relaxes one sheet on a slab at least 6.5 Å thick, from a structure that the learned potential PET-MAD has chosen and relaxed. A metal's values are the mean of two thicknesses. The free sheet's band edges are HSE06's, with spin–orbit shifts from r²SCAN in VASP.", "check_against_measurements": {"summary": "Against published spectra of 18 monolayers on clean conductors (such as those of Bruix et al.), hole barriers were 0.20 eV off (root mean square, and 0.64 at worst), and the change from one channel to another 0.13 eV off, while three monolayer transistors' electron barriers (Xing et al. and Liu et al.) were 0.16 to 0.63 eV under the calculated ones. The change from one contact to another is much less sure: in those spectra it was 0.23 eV off, no better than predicting no change (0.20), and in devices, mostly of thicker flakes that were calculated as one sheet, it was 0.34 eV off against 0.42, a gain that rests on one laboratory's series, with only 5 of 14 large calculated changes measured at half their size or more. One more measured contact gave no result, as its relaxation didn't settle. A later comparison, with one spectrum each of MoSSe, WSSe, PtTe₂, phosphorene, arsenene and PbI₂ (such as that of Sakano et al.), was worse: their hole barriers were 0.38 eV off (0.73 for phosphorene), and a change of channel 0.41 eV, against 0.73 for predicting none. Beyond those, only the dichalcogenides of Mo and W, PtSe₂, InSe and GaSe were compared. The other properties, the metallic compounds and most of the other contacts weren't.", "properties": {"electron barrier": {"bar": "missed, with an error of 0.23 eV in a change of contact in spectra, against 0.20 for predicting no change, though it met the bar in devices and, over all the spectra, for a change of channel", "least_change_taken_as_resolved": "0.45 eV"}, "hole barrier": {"bar": "missed, with an error of 0.23 eV in a change of contact in spectra, against 0.20 for predicting no change, though it met the bar in devices and, over all the spectra, for a change of channel", "least_change_taken_as_resolved": "0.45 eV"}}, "failed": {"a barrier's change between two contacts, against spectra": "an error in a change of 0.23 eV, against a bar of 0.40 and 0.20 for predicting no change, though it beat that against devices"}}, "no_result": "The electrons did not reach self-consistency.", "run_times": ["starting structure from the learned potential PET-MAD, 2 runs (167 to 187 atoms): 435 to 458 s each on 16 vCPUs (AMD EPYC)."]}